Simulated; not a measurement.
{"formula": "K2AgGaF6", "space_group": "Fm-3m", "property": "spin–orbit splittings at the band edges", "method": {"name": "r²SCAN with spin–orbit coupling", "program": "dft", "known_error": "In our tests on 11 semiconductors with no atom heavier than tellurium, r²SCAN's split-off energies were typically 5% under the measured ones (in Carrier and Wei, arXiv:cond-mat/0403409), while its gaps are usually too narrow, and its spin splittings have had only one test against measurement (Sakano et al., arXiv:1205.3005)."}, "notes": ["The bands, and so the gap, were made self-consistent with spin–orbit coupling, with no atom moved.", "The crystal has an inversion, which with time reversal keeps every level twofold, so no band's spins are split.", "Coordinates of k are in the reciprocal axes of the conventional cell.", "The remaining notes are on the crystal's structure and ground state.", "r²SCAN puts Cu's and Ag's filled d levels too high, so such a compound's gap is typically 1 to 2 eV too narrow, and can close."], "structure": {"cell": {"a": 8.508}, "sites": [["K", "8c", 0.25, 0.25, 0.25], ["Ag", "4a", 0, 0, 0], ["Ga", "4b", 0.5, 0.5, 0.5], ["F", "24e", 0.278, 0, 0]], "relaxed_in": "r²SCAN", "starting_structure": "a calculated one from the Materials Project"}, "values": {"r²SCAN_gap_without_the_coupling_eV": 2.84, "r²SCAN_gap_with_the_coupling_eV": 2.79, "valence_top_at": "near k = (0.83, 0, 0)", "conduction_bottom_at": "Γ", "valence_spin_splitting_meV": 0, "valence_spin_splitting_coefficient_α_eV_Å": 0, "conduction_spin_splitting_meV": 0, "conduction_spin_splitting_coefficient_α_eV_Å": 0}, "ground_state": {"method": "r²SCAN", "program": "dft", "energy_above_hull_meV_per_atom": 12, "magnetic_order": "none"}, "notes_on_the_results": {"notes": ["Without the coupling, neither edge is a threefold level that lies clear of the other bands, so no split-off energy is given."]}, "run_times": {"this_property": ["r²SCAN+SOC single point with band energies (10 atoms, 4×4×4 k-mesh, with a search for the band edges over many further k-points): 4 s on 16 vCPUs (AMD EPYC)."]}}